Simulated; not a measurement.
{"formula": "Mn5Ni8Sn3", "space_group": "R-3m", "property": "orbital make-up of the electronic states", "method": {"name": "r²SCAN, with Löwdin's projections of the states", "program": "our DFT code", "known_error": "In our tests on 61 crystals, our DFT code and VASP agreed within 0.05 eV on a centre and 1 point on a share nine times in ten, but another choice of orbitals often changes a share by 10 to 60% of itself, and typically moves a centre by 0.1 eV, or by 0.3 for an early metal's d and 0.7 for a metal's p."}, "notes": ["Our DFT code projects the states on free atoms' orbitals, made orthogonal by Löwdin's method, and our own script averages over energy, so counts and shares are approximate.", "A shell's centre is the mean energy of the middle 80% of its filled states, over all its element's atoms, and its marks are the means around their 10% and 90% points. Its count includes its share of the bonds, so a formally empty shell has one too.", "Energies are from the Fermi level, and states are counted down to −12 eV, or −17 for Sn 5s and Sn 5p. A shell may have gaps between its marks, so its centre is a mean and needn't be a level. Weight in a distant band can pull a mark far out, and the centre too.", "Densities of states are of both spins, and are converged to about 5%, except beside narrow peaks and in dips. Those at the Fermi level are averaged over about 0.1 eV, so beside a steep edge they take in its tail.", "The rest of the states lies in shells that aren't named, such as most elements' outer s, or in no orbital, as between the atoms. Most metals' empty p shells aren't projected on, so their neighbours' counts and shares take in part of that weight.", "These states are calculated without spin–orbit coupling, which would split Sn 5p.", "The remaining notes are on the crystal's structure and ground state.", "r²SCAN can give a metal moments that are too large, or that the real one lacks, and can choose the wrong order."], "structure": {"cell": {"a": 4.217, "c": 41.653}, "sites": [["Mn", "3a", 0, 0, 0], ["Mn", "6c", 0, 0, 0.1246], ["Mn", "6c", 0, 0, 0.3737], ["Ni", "6c", 0, 0, 0.0599], ["Ni", "6c", 0, 0, 0.1878], ["Ni", "6c", 0, 0, 0.314], ["Ni", "6c", 0, 0, 0.4374], ["Sn", "3b", 0, 0, 0.5], ["Sn", "6c", 0, 0, 0.2506]], "relaxed_in": "r²SCAN", "starting_structure": "a calculated one from the Materials Project"}, "values": {"filled_shells": {"Mn 3d": {"electrons_per_atom": 5.6, "centre_eV": -3.06, "lower_mark_eV": -4.8, "upper_mark_eV": -1.4}, "Ni 3d": {"electrons_per_atom": 8.9, "centre_eV": -2.24, "lower_mark_eV": -3.9, "upper_mark_eV": -1.1}, "Sn 5s": {"electrons_per_atom": 1.4, "centre_eV": -8.89, "lower_mark_eV": -10.5, "upper_mark_eV": -4.2}, "Sn 5p": {"electrons_per_atom": 3.4, "centre_eV": -4.36, "lower_mark_eV": -6.6, "upper_mark_eV": -1.2}}, "states_at_the_fermi_level_per_eV_per_atom": 0.56, "mean_states_per_eV_per_atom_in_ranges_from_the_fermi_level": {"−1.5 to 0 eV": 0.75, "−0.3 to 0 eV": 0.58, "0 to 0.3 eV": 0.51, "0 to 1.5 eV": 0.49}, "shares_at_the_fermi_level_percent": {"Ni 3d": 59, "Mn 3d": 13, "Sn 5p": 12, "Sn 5s": 2, "the rest": 13}, "states_at_the_fermi_level_per_eV_per_atom_of_its_element": {"Mn 3d": 0.24, "Ni 3d": 0.66, "Sn 5s": 0.052, "Sn 5p": 0.37}}, "ground_state": {"method": "r²SCAN", "program": "our DFT code", "energy_above_hull_meV_per_atom": 22, "magnetic_order": "ferromagnetic"}, "notes_on_the_results": {"notes": ["Within 1.5 eV of the Fermi level the density of states, per eV and atom and averaged over about 0.1 eV, is highest (2.44) at the lower end of that range. Within 1.5 eV of the Fermi level it is lowest (0.30) at −0.70 eV."]}, "run_times": {"this_property": ["Our DFT code, r²SCAN single point with density of states (16 atoms, 10×10×10 k-mesh, 18×18×18 k-mesh for the density of states, spin-polarised): 15 min on 16 vCPUs (Intel Xeon)."]}}